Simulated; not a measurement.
{"formula": "HfAl3", "space_group": "I4/mmm", "property": "relaxed structure and ground state", "method": {"name": "revPBE", "program": "dft", "in_general": "The crystal is relaxed with density functional theory in a plane-wave PAW code, using revPBE, a GGA functional, with spin. DFT starts from a learned potential's guess (PET-MAD or PET-OMat) where that lies near the starting structure, and from the starting structure too where the guess goes far. A few collinear magnetic orders are tried wherever a moment survives, and the relaxation keeps the starting symmetry unless such an order lowers it. All this is at 0 K, for perfectly ordered crystals, without zero-point energy, spin–orbit coupling, a Hubbard U or long-range dispersion forces."}, "values": {"volume_Å3_per_atom": 17.46, "density_g_per_cm3": 6.17, "formation_energy_eV_per_atom": -0.388, "band_gap_eV": 0.0, "magnetic_order": "none"}, "structure": {"cell": {"a": 4.02, "c": 17.287}, "sites": [["Hf", "4e", 0, 0, 0.1196], ["Al", "4c", 0, 0.5, 0], ["Al", "4d", 0, 0.5, 0.25], ["Al", "4e", 0, 0, 0.3752]], "relaxed_in": "revPBE", "starting_structure": "a calculated one from the Materials Project", "before_relaxation": {"space_group": "I4/mmm", "cell": {"a": 3.97, "c": 17.086}, "sites": [["Hf", "4e", 0, 0, 0.1194], ["Al", "4c", 0, 0.5, 0], ["Al", "4d", 0, 0.5, 0.25], ["Al", "4e", 0, 0, 0.3751]]}}, "notes_on_the_results": {"notes": ["Relaxed HfAl₃: space group I4/mmm, 8 atoms in the primitive cell, 17.46 Å³ per atom, 6.17 g/cm³", "Neighbours: Hf has 12 Al (4 at 2.84, 4 at 2.88 and 4 at 3.02 Å) [cuboctahedron]. Al1 has 8 Al (4 at 2.84 and 4 at 2.95 Å) and 4 Hf at 2.88 Å [cuboctahedron]. Al2 has 8 Al (4 at 2.84 and 4 at 2.95 Å) and 4 Hf at 3.02 Å [cuboctahedron]. Al3 has 4 Hf at 2.84 Å and 8 Al at 2.95 Å [cuboctahedron].", "Formation energy: −0.388 eV per atom, from hcp Hf (space group P6_3/mmc) and fcc Al (space group Fm-3m).", "Magnetism: no moments survive from a start with parallel spins.", "Band gap (revPBE): none, so it is a metal. The density of states at the Fermi level, averaged over about 0.1 eV, is 0.30 per eV per atom."]}, "run_times": {"this_calculation": ["The learned potential PET-MAD, first guess at the structure, which DFT may not use (8 atoms): 7 s on 4 vCPUs (AMD EPYC).", "revPBE single point, 4 runs (8 atoms): from 3 s (243 k-points, light settings) to 5 s (576 k-points) on 4 vCPUs (AMD EPYC), summing to 16 s.", "revPBE relaxation (8 atoms, 400 k-points, 6 steps): 7 s on 4 vCPUs (AMD EPYC).", "revPBE single point with band energies (8 atoms, 400 k-points, bands at 157 k-points): 8 s on 4 vCPUs (AMD EPYC).", "Together these used 2.5 vCPU-minutes."]}}